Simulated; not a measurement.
{"formula": "Cr6Rh5Ir", "space_group": "Immm", "property": "magnetic ground state among collinear orders", "method": {"name": "r²SCAN", "program": "dft", "known_error": "On metals of V to Ni other than oxides and halides in our tests, it told rightly whether a magnet has a net moment or is an antiferromagnet in 82 of 96, made strong magnets' net moments 14% too large on average, and gave moments to 13 of 22 that have no magnetic order. Its competing phases and elements may have used any of our builds. Put on one zero, their energies agreed within 0.13 meV per atom in nine of ten, but about one magnetic run in fifty ended in another state."}, "notes": ["The moments are spins alone, and a site's is that within a sphere whose radius is about 0.4 of its atom's shortest bond.", "A label such as Cr1 counts that element's sites, in the structure's order.", "The values with spin–orbit coupling rest on a further run, with no atom moved and the spins started along c. All the others leave it out.", "r²SCAN puts the magnetic metals Cr, Fe and Co too low in energy beside many of their compounds, so one that has been made can seem unstable, most of all where that element is among its competing phases.", "Plain r²SCAN's moments in the antiferromagnetic metals that we tested were about right where the measured ones are large, but 1 to 2 μB too high where those are about 2 μB or less. Plain r²SCAN also gives moments, small or large, to many metals that have no magnetic order.", "r²SCAN's large moments on Cr made several metals' volumes over 5% too large in our tests."], "caution": "Some of these results are doubtful; see the notes after them.", "values": {"magnetic_order": "antiferromagnetic", "kind_of_order_is_decided_in_this_method": true, "net_moment_μB_per_formula_unit": 0.0, "site_moments_μB": {"Cr1": [2.86, -2.86], "Cr2": [2.88, -2.88]}, "with_spin_orbit": {"sizes_of_spin_moments_μB": {"Cr": 2.86}}, "without_it_on_the_same_k_points": {"sizes_of_spin_moments_μB": {"Cr": 2.86}}, "list_of_orders": [{"order": "the ground state's order (spins opposed in all of the Cr1–Cr2 pairs at 2.72 Å, all of the Cr2–Cr2 pairs at 2.72 Å and none of the Cr1–Cr1 pairs at 3.68 Å)", "energy_meV_per_magnetic_atom": -318}, {"order": "spins opposed in all of the Cr1–Cr2 pairs at 2.72 Å, all of the Cr2–Cr2 pairs at 2.72 Å and all of the Cr1–Cr1 pairs at 3.68 Å", "energy_meV_per_magnetic_atom": -219}, {"order": "spins opposed in all of the Cr1–Cr2 pairs at 2.72 Å, none of the Cr2–Cr2 pairs at 2.72 Å and none of the Cr1–Cr1 pairs at 3.68 Å", "energy_meV_per_magnetic_atom": -199}, {"order": "parallel spins", "energy_meV_per_magnetic_atom": 0}]}, "structure": {"cell": {"a": 3.847, "b": 7.358, "c": 11.536}, "sites": [["Cr", "4g", 0, 0.2504, 0], ["Cr", "8l", 0, 0.2499, 0.3335], ["Rh", "2b", 0, 0.5, 0.5], ["Rh", "4i", 0, 0, 0.166], ["Rh", "4j", 0.5, 0, 0.333], ["Ir", "2c", 0.5, 0.5, 0]], "relaxed_in": "r²SCAN", "starting_structure": "a calculated one from the Alexandria database"}, "ground_state": {"method": "r²SCAN", "program": "dft", "energy_above_hull_meV_per_atom": 10}, "notes_on_the_results": {"notes": ["By their coarse meshes of k-points, the list's energies can be several meV off.", "Spins are opposed in all of the Cr1–Cr2 pairs at 2.72 Å and in all of the Cr2–Cr2 pairs at 2.72 Å. The spins form alternating (001) layers, 1.9 Å apart.", "This is the lowest state found from 34 collinear starts. The list's distances and energies, per Cr, are from rougher runs with fewer k-points, on one structure close to the final one. With the two compared states relaxed and with the full k-points, this state lies 243 meV per Cr below parallel spins. The list leaves out further states, from −121 up."]}}